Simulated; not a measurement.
{"formula": "NaGaCr4S8", "space_group": "F-43m", "property": "electric field gradients and quadrupole couplings", "method": {"name": "r²SCAN", "program": "dft", "known_error": "In our tests on 74 crystals, none a known magnet or with a U, 83 quadrupole couplings lay typically 10% from the measured ones, but small ones can be far off, and in four salts with nearly degenerate d orbitals Fe's Mössbauer splittings were mostly 1.6 to 3 times too large."}, "notes": ["The gradients are for atoms at rest. Vzz is the tensor's principal value of largest size. A coupling is the size of eQVzz/h, for the isotope's tabulated quadrupole moment Q (Stone, IAEA, INDC(NDS)-0833, 2021). A site's number counts its element's sites in the structure's order.", "The gradients are those of the magnetic state, whose order, uneven filling of the orbitals or slight distortion can give a site a gradient or an asymmetry that the structure's symmetry forbids. Where it makes a site's atoms differ, the largest is given. An NQR line leaves out the hyperfine field of that order, which would split it.", "The remaining notes are on the crystal's structure and ground state.", "r²SCAN can choose the wrong magnetic order, or give one to a crystal that really has none."], "caution": "The crystal's structure or ground state is in some doubt; see the notes after the results.", "structure": {"cell": {"a": 10.188}, "sites": [["Na", "4a", 0, 0, 0], ["Ga", "4c", 0.25, 0.25, 0.25], ["Cr", "16e", 0.6289, 0.6289, 0.6289], ["S", "16e", 0.3827, 0.3827, 0.3827], ["S", "16e", 0.8583, 0.8583, 0.8583]], "relaxed_in": "r²SCAN", "starting_structure": "a calculated one, made by putting other elements into a structure from the Materials Project or the Crystallography Open Database and relaxing it with the learned potential PET-OMat"}, "values": {"sites": {"Na": {"Vzz_1e21_V_per_m2": 0.036, "asymmetry": 0.0, "isotope": "23Na", "quadrupole_coupling_size_MHz": 0.09, "highest_NQR_line_MHz": 0.045}, "Ga": {"Vzz_1e21_V_per_m2": 0.188, "asymmetry": 0.0, "isotope": "69Ga", "quadrupole_coupling_size_MHz": 0.778, "highest_NQR_line_MHz": 0.389}, "Cr": {"Vzz_1e21_V_per_m2": -0.73, "asymmetry": 0.21, "isotope": "53Cr", "quadrupole_coupling_size_MHz": 2.63, "highest_NQR_line_MHz": 1.33}, "S1": {"Vzz_1e21_V_per_m2": 8.74, "asymmetry": 0.01, "Vzz_axis": "along ⟨111⟩ (towards a neighbouring Ga)", "isotope": "33S", "quadrupole_coupling_size_MHz": 14.7, "highest_NQR_line_MHz": 7.33}, "S2": {"Vzz_1e21_V_per_m2": -4.04, "asymmetry": 0.01, "Vzz_axis": "along ⟨111⟩ (towards a neighbouring Na)", "isotope": "33S", "quadrupole_coupling_size_MHz": 6.79, "highest_NQR_line_MHz": 3.39}}}, "ground_state": {"method": "r²SCAN", "program": "dft", "energy_above_hull_meV_per_atom": 25, "magnetic_order": "antiferromagnetic"}, "notes_on_the_results": {"notes": ["By Löwdin's projections, S1's p orbital along the axis of Vzz holds 1.43 electrons, and the two across it 1.66 each on average; S2's p orbital along the axis of Vzz holds 1.64 electrons, and the two across it 1.55 each on average. These counts move charge from anions to cations, so they compare only between sites with like neighbours, and to about 0.03 electron. In our tests such counts followed large changes of a gradient, but not always those of about 10%.", "The remaining notes are on the crystal's structure and ground state.", "Without a U, the gap in r²SCAN of a compound with moments on an open d shell can be several times too narrow."]}, "run_times": {"this_property": ["r²SCAN single point with electric field gradients (28 atoms, 108 k-points, spin-polarised): 49 s on 16 vCPUs (AMD EPYC).", "r²SCAN single point (28 atoms, 108 k-points, spin-polarised): 36 s on 16 vCPUs (AMD EPYC).", "Together these used 23 vCPU-minutes."]}}